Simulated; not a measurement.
{"formula": "SrLa2Te3", "space_group": "Immm", "property": "plasma frequency and Fermi velocity", "method": {"name": "r²SCAN+rVV10", "program": "The DFT code and BoltzTraP2 26.3.1", "known_error": "In our tests on 28 metals, its plasma frequencies missed the measured ones by 13% in the median and were mostly too high, most of all in the magnets Fe and FeSn, at 1.7 and 2.6 times the measured."}, "notes": ["BoltzTraP2 interpolated the bands from 1178 irreducible k-points. The sums over the Fermi surface are at 300 K, without spin–orbit coupling. The plasma frequency is Drude's, unscreened. All electrons are taken to have one mean free path λ, which isn't calculated. Correlations that make electrons heavier are left out."], "caution": "The crystal's structure or ground state is in some doubt; see the notes after the results.", "structure": {"cell": {"a": 4.582, "b": 6.514, "c": 13.874}, "sites": [["Sr", "2a", 0, 0, 0], ["La", "4i", 0, 0, 0.3348], ["Te", "2d", 0.5, 0, 0.5], ["Te", "4j", 0.5, 0, 0.1676]], "relaxed_in": "r²SCAN+rVV10", "starting_structure": "a calculated one from the Alexandria database"}, "values": {"plasma_frequency_eV": 3.85, "rms_fermi_velocity_1e5_m_per_s": 6.19, "resistivity_times_mean_free_path_1e-16_ohm_m2": 21.1, "lowest_plasma_frequency_eV": 3.22, "highest_plasma_frequency_eV": 4.16, "resistivity_times_mean_free_path_along_best_axis_1e-16_ohm_m2": 18.2, "resistivity_times_mean_free_path_along_worst_axis_1e-16_ohm_m2": 27.9}, "ground_state": {"method": "r²SCAN+rVV10", "program": "dft", "energy_above_hull_meV_per_atom": 33, "magnetic_order": "none"}, "notes_on_the_results": {"notes": ["The plasma frequency is 4.16 eV along b, 4.11 along a and 3.22 along c, with a root mean square of 3.85. On their own k-mesh, these sums have 0.51 states per eV and atom at the Fermi level.", "The resistivity times λ is 18.2 × 10⁻¹⁶ Ω m² along a, 19.5 along b and 27.9 along c, with a harmonic mean of 21.1.", "The remaining notes are on the crystal's structure and ground state.", "Another structure of this formula, one from OQMD in space group P-3m1, lies 18 meV per atom below the crystal."]}, "run_times": {"this_property": ["r²SCAN+rVV10 single point with band energies (6 atoms, 240 k-points, bands at 66 k-points): 23 s on 4 vCPUs (Intel Xeon).", "r²SCAN+rVV10 single point with band energies, 6 runs (6 atoms, 240 k-points): from 7 s (bands at 188 k-points) to 18 s (bands at 1,178 k-points) on 16 vCPUs, summing to 73 s.", "BoltzTraP2, band interpolation and Boltzmann transport, 4 runs (6 atoms, 4 bands): from 4 s (66 irreducible k-points) to 9 s (1,178 irreducible k-points) on 4 vCPUs (Intel Xeon), summing to 21 s.", "Together these used 22 vCPU-minutes."]}}